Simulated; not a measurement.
{"formula": "Si3Cl8", "space_group": "F-43c", "property": "orbital make-up of the electronic states", "method": {"name": "r²SCAN+rVV10, with Löwdin's projections of the states", "program": "our DFT code", "known_error": "In our tests on 61 crystals, our DFT code and VASP agreed within 0.05 eV on a centre and 1 point on a share nine times in ten, but another choice of orbitals often changes a share by 10 to 60% of itself, and typically moves a centre by 0.1 eV, or by 0.3 for an early metal's d and 0.7 for a metal's p."}, "notes": ["Our DFT code projects the states on free atoms' orbitals, made orthogonal by Löwdin's method, and our own script averages over energy, so counts and shares are approximate.", "A shell's centre is the mean energy of the middle 80% of its filled states, over all its element's atoms, and its marks are the means around their 10% and 90% points. Its count includes its share of the bonds, so a formally empty shell has one too.", "Energies are from the valence-band top, and states are counted down to −17 eV. A shell may have gaps between its marks, so its centre is a mean and needn't be a level. Weight in a distant band can pull a mark far out, and the centre too.", "The shares of the highest filled and the lowest empty state are means over any states that are degenerate with them. Those within 0.3 eV can differ, since a flatter band nearby can outweigh that state.", "The rest of the states lies in shells that aren't named, such as most elements' outer s, or in no orbital, as between the atoms.", "The remaining notes are on the crystal's structure and ground state.", "In a crystal of molecules, the gap in r²SCAN+rVV10 was typically 35 to 45% narrower than by G₀W₀ in our tests."], "structure": {"cell": {"a": 16.966}, "sites": [["Si", "8a", 0, 0, 0], ["Si", "8b", 0.25, 0.25, 0.25], ["Si", "32e", 0.0796, 0.0796, 0.0796], ["Cl", "32e", 0.3187, 0.3187, 0.3187], ["Cl", "96h", 0.0175, 0.1173, 0.1751]], "relaxed_in": "r²SCAN+rVV10", "starting_structure": "a measured one from the Crystallography Open Database"}, "values": {"filled_shells": {"Si 3p": {"electrons_per_atom": 2.2, "centre_eV": null, "lower_mark_eV": null, "upper_mark_eV": -0.2}, "Cl 3p": {"electrons_per_atom": 5.3, "centre_eV": -1.91, "lower_mark_eV": -4.5, "upper_mark_eV": -0.6}}, "shares_within_0.3_eV_of_the_valence_band_top_percent": {"Cl 3p": 59, "Si 3p": 34, "the rest": 7}, "shares_within_0.3_eV_of_the_conduction_band_bottom_percent": {"Si 3p": 42, "Cl 3p": 20, "the rest": 37}, "shares_of_the_highest_filled_state_percent": {"Cl 3p": 60, "Si 3p": 34, "the rest": 6}, "shares_of_the_lowest_empty_state_percent": {"Si 3p": 46, "Cl 3p": 19, "the rest": 35}}, "ground_state": {"method": "r²SCAN+rVV10", "program": "our DFT code", "energy_above_hull_meV_per_atom": 23, "magnetic_order": "none"}, "notes_on_the_results": {"notes": ["Part of Si 3p lies far down, among the s bands, which pull its lower mark down to −14.4 eV, and can pull its centre too, which comes out at −5.23 eV, so neither is given as a value.", "The remaining notes are on the crystal's structure and ground state.", "Its volume ends 6% smaller than in the measured structure from which it began. The calculation leaves out thermal and zero-point expansion."]}, "run_times": {"this_property": ["Our DFT code, r²SCAN+rVV10 single point with density of states (44 atoms, 3×3×3 k-mesh, 6×6×6 k-mesh for the density of states): 2.9 min on 16 vCPUs (Intel Xeon)."]}}